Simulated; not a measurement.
{"formula": "NiSnTe", "space_group": "Pca2_1", "property": "electric field gradients and quadrupole couplings", "method": {"name": "r²SCAN", "program": "our DFT code", "known_error": "In our tests on 74 crystals, 83 quadrupole couplings of various elements lay typically 10% from the measured ones, and within 25% four times in five, though small ones can be far off."}, "notes": ["The gradients are for atoms at rest. Vzz is the tensor's principal value of largest size. A coupling is the size of eQVzz/h, for the isotope's tabulated quadrupole moment Q (Stone, IAEA, INDC(NDS)-0833, 2021).", "Spin–orbit coupling is left out, which can move the gradients at and beside Sn and Te. In our tests it moved some heavy elements' by next to nothing, and Bi's in Bi₂Se₃ by over half.", "The gradient at Ni is less sure than the known error says. In our repeats of gradients over 0.3 × 10²¹ V/m² that passed our other checks, our DFT code's and VASP's sizes differed by over a quarter at 17 of 48 sites of Ni and 12 of 44 of Ir, against 4% of all others."], "caution": "Some of these results are doubtful; see the notes after them.", "structure": {"cell": {"a": 6.316, "b": 6.317, "c": 6.313}, "sites": [["Ni", "4a", 0.0034, 0.245, 0], ["Sn", "4a", 0.1376, 0.616, 0.1357], ["Te", "4a", 0.129, 0.124, 0.3679]], "relaxed_in": "r²SCAN", "starting_structure": "a calculated one from the Alexandria database"}, "values": {"sites": {"Ni": {"Vzz_1e21_V_per_m2": -2.2, "asymmetry": 0.18, "Vzz_axis": "at 62° to its shortest bond (to Te)", "isotope": "61Ni", "quadrupole_coupling_size_MHz": 8.6, "highest_NQR_line_MHz": 4.32}, "Sn": {"Vzz_1e21_V_per_m2": 16.5, "asymmetry": 0.38}, "Te": {"Vzz_1e21_V_per_m2": -5.61, "asymmetry": 0.41}}}, "ground_state": {"method": "r²SCAN", "program": "our DFT code", "energy_above_hull_meV_per_atom": 48, "magnetic_order": "none"}, "notes_on_the_results": {"notes": ["By Löwdin's projections, Ni's d orbitals hold 8.89 electrons, and dxy + dx²−y² − (dxz + dyz)/2 − dz² is −0.08, with z along the axis of Vzz. These counts move charge from anions to cations, so they compare only between sites with like neighbours, and to about 0.03 electron. A positive imbalance makes Vzz more positive, but uneven p orbitals, which aren't counted, often outweigh it.", "At Sn and Te, a coarser mesh of k-points may change the gradient by up to a quarter, or by 0.04 × 10²¹ V/m² where it is small.", "The remaining notes are on the crystal's structure and ground state.", "Another structure of this formula, one built by analogy in space group Pbca, lies 43 meV per atom below the crystal."]}, "run_times": {"this_property": ["Our DFT code, r²SCAN single point with electric field gradients, 2 runs (12 atoms): 26 s (360 k-points) and 45 s (686 k-points) on 16 vCPUs (Intel Xeon).", "Our DFT code, r²SCAN single point (12 atoms, 360 k-points): 50 s on 16 vCPUs (Intel Xeon).", "Together these used 32 vCPU-minutes."]}}